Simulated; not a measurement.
{"formula": "SrRh2(P2O7)2", "space_group": "P-1", "property": "Seebeck coefficient against doping and temperature", "of": {"carriers": "electrons"}, "method": {"name": "Boltzmann equation at a constant relaxation time, on HSE06's bands with spin–orbit coupling, as our own script fitted them to its levels and r²SCAN's", "program": "The DFT code and BoltzTraP2 26.3.1", "known_error": "In our only tests with gaps over 1 eV in r²SCAN, on three oxides and TiCoSb, whose gaps reach 2.2 eV, it fell short of all 14 measured coefficients, typically by a third."}, "notes": ["BoltzTraP2 interpolated the bands from 405 k-points that symmetry leaves distinct, and misses further points near the edges by about 1 meV.", "Each mass is that of one parabolic band with as many electrons and the same conductivity or Seebeck coefficient.", "While one sign of carrier conducts, the coefficient depends on how the relaxation time changes with energy, and not on its length. The second set of values has scattering in proportion to the density of states, which in doped crystals missed measurements by more, nearly always falling short, and sometimes had the wrong sign.", "The highest power factor is sought among the dopings of 10¹⁷ to 10²¹ per cm³ that give the coefficient the carriers' own sign, and leave the Fermi level within 0.5 eV of the gap.", "Doping only moves the Fermi level in the static crystal's bands, which is crude at 10²¹ per cm³. Phonon drag and polarons are left out, and whether the crystal can be so doped or so heated isn't calculated.", "The remaining notes are on the crystal's structure and ground state.", "In our tests on compounds of Rh, Ir, Pd, Pt or Au with oxygen or a halogen, the gap in r²SCAN was typically 30 to 50% narrower than HSE06's, which may itself be too wide."], "caution": "Some of these results are doubtful; see the notes after them.", "values": {"net_doping_per_cm3": [1e+18, 1e+19, 1e+20, 1e+21], "seebeck_coefficient_microvolt_per_K": {"300 K": [-619, -422, -237, -94], "600 K": [-721, -523, -327, -142], "900 K": [-757, -559, -361, -164]}, "seebeck_coefficient_with_scattering_by_density_of_states_microvolt_per_K": {"300 K": [-528, -332, -152, -50], "600 K": [-645, -447, -255, -95], "900 K": [-704, -506, -309, -127]}, "seebeck_coefficient_by_axis_microvolt_per_K": {"best conducting": {"300 K": [-624, -427, -241, -98], "600 K": [-725, -527, -331, -145], "900 K": [-758, -560, -362, -163]}, "second": {"300 K": [-611, -414, -229, -78], "600 K": [-707, -509, -312, -128], "900 K": [-750, -552, -354, -161]}, "third": {"300 K": [-568, -371, -187, -113], "600 K": [-712, -515, -324, -170], "900 K": [-777, -579, -382, -197]}}, "conductivity_over_relaxation_time_1e18_per_ohm_m_s": {"300 K": [0.02, 0.2, 1.9, 17], "600 K": [0.017, 0.17, 1.6, 15], "900 K": [0.014, 0.14, 1.4, 12]}, "conductivity_over_relaxation_time_by_axis_1e18_per_ohm_m_s": {"best conducting": {"300 K": [0.044, 0.44, 4.3, 39], "600 K": [0.038, 0.38, 3.8, 35], "900 K": [0.032, 0.32, 3.2, 29]}, "second": {"300 K": [0.013, 0.13, 1.3, 10], "600 K": [0.01, 0.1, 0.99, 8.2], "900 K": [0.008, 0.079, 0.78, 6.8]}, "third": {"300 K": [0.0022, 0.022, 0.19, 1.0], "600 K": [0.0014, 0.014, 0.14, 1.2], "900 K": [0.0012, 0.012, 0.12, 1.1]}}, "fermi_level_above_the_conduction_band_bottom_eV": {"300 K": [-0.11, -0.05, 0.01, 0.12], "600 K": [-0.3, -0.18, -0.06, 0.09], "900 K": [-0.51, -0.33, -0.15, 0.06]}, "conductivity_mass_in_electron_masses": {"300 K": [1.4, 1.4, 1.5, 1.7], "600 K": [1.7, 1.7, 1.7, 1.9], "900 K": [2.0, 2.0, 2.1, 2.3]}, "seebeck_mass_in_electron_masses": {"300 K": [2.6, 2.7, 2.8, 3.4], "600 K": [2.9, 2.9, 2.9, 2.8], "900 K": [2.6, 2.6, 2.6, 2.3]}, "highest_power_factor_over_relaxation_time_1e10_W_per_m_K2_s": {"300 K": 16, "600 K": 31, "900 K": 34}, "doping_at_that_power_factor_per_cm3": {"300 K": 6e+20, "600 K": 7e+20, "900 K": 8e+20}, "seebeck_coefficient_at_that_power_factor_microvolt_per_K": {"300 K": -121, "600 K": -169, "900 K": -187}, "gap_of_these_bands_eV": 3.47}, "structure": {"cell": {"a": 4.785, "b": 7.136, "c": 7.758, "alpha": 91.18, "beta": 91.66, "gamma": 107.78}, "sites": [["Sr", "1a", 0, 0, 0], ["Rh", "1b", 0, 0, 0.5], ["Rh", "1e", 0.5, 0.5, 0], ["P", "2i", 0.0507, 0.6309, 0.7617], ["P", "2i", 0.3784, 0.7593, 0.3073], ["O", "2i", 0.0892, 0.3522, 0.0646], ["O", "2i", 0.1043, 0.8272, 0.677], ["O", "2i", 0.1759, 0.8901, 0.2968], ["O", "2i", 0.1789, 0.5404, 0.3488], ["O", "2i", 0.3377, 0.5852, 0.7839], ["O", "2i", 0.3969, 0.1974, 0.5471], ["O", "2i", 0.4986, 0.758, 0.124]], "relaxed_in": "r²SCAN", "starting_structure": "a guess, made by putting other elements into another crystal's structure, and relaxing or resizing it with learned potentials"}, "ground_state": {"method": "r²SCAN", "program": "dft", "energy_above_hull_meV_per_atom": 0, "magnetic_order": "none"}, "notes_on_the_results": {"notes": ["The bands are r²SCAN's, corrected by a fit to HSE06's own levels at 44 k-points. Near the edges the fit misses a point that is left out of it by about 2 meV, on average.", "The bands have a gap of 3.47 eV, against a gap of 1.83 eV in r²SCAN with spin–orbit coupling.", "Within 0.3 eV of their bottom, the conduction bands have minima at Γ (one valley).", "The values without an axis are for grains of all orientations side by side. In so low a symmetry the axes are the conductivity's principal ones, which are found anew at each doping and temperature. It can conduct under 5% as well along the third as it does at best, so the coefficient there is of little use."]}, "run_times": {"this_property": ["r²SCAN+SOC single point with band energies, 8 runs (21 atoms, 48 k-points): from 21 s (bands at 14 k-points) to 68 s (bands at 102 k-points) on 16 vCPUs (AMD EPYC), summing to 5.4 min.", "Gaussian-process model of a hybrid's correction to the bands, 3 runs: 2 to 3 s each on 4 vCPUs (AMD EPYC), summing to 8 s.", "HSE06+SOC single point with band energies, 3 runs (21 atoms, 24 k-points, light settings): from 87 s to 2.4 min (both of those: bands at 9 k-points) on 32 vCPUs, summing to 5.4 min.", "BoltzTraP2, band interpolation and Boltzmann transport (21 atoms, 10 bands, 405 irreducible k-points): 9 s on 4 vCPUs (AMD EPYC).", "BoltzTraP2, band interpolation and search for valleys (21 atoms, 10 bands, 405 irreducible k-points): 5 s on 4 vCPUs (AMD EPYC).", "Together these used 4.3 vCPU-hours."]}}